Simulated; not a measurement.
{"formula": "Ti10Al3Sb3", "space_group": "P-62m", "property": "optical response and colour of a metal", "method": {"name": "r²SCAN", "program": "dft", "known_error": "In our tests on 21 metals, its reflectance near 633 nm missed the measured one by 4 percentage points in the median, but by 19 to 28 in copper, TiN and AuAl₂, and in an earlier test by 38 in VN."}, "notes": ["The spectrum is that of independent particles, without local fields or spin–orbit coupling. The free electrons' damping isn't calculated, but taken as 0.1 eV. The transitions between bands are smeared by 0.1 eV, and their lifetimes, which would smooth peaks and dips, are left out.", "A reflectance is a flat surface's at normal incidence, and the colour is that of its mirror reflection in daylight. They and ε are means over polarisations. The film is free-standing and has that mean ε, and the sunlight is AM1.5G. The sphere is far smaller than the wavelength, and a value for a range is a mean over photon energy.", "The lowest plasmon is taken as the first energy at which ε₁ rises through zero with an ε₂ under 2, or under 5 if that zero is sharp. The strongest peak of energy loss can lie far higher. Over 8 eV ε₁ often grazes zero, so the plasmon can be many eV wide, and another zero could have counted. Its energy hasn't been tested against measurement."], "values": {"unscreened_plasma_energy_of_free_electrons_eV": 2.19, "least_unscreened_plasma_energy_over_polarisations_eV": 1.82, "polarisation_of_plasmon_and_onset": "along c", "lowest_plasmon_eV": 17.31, "interband_onset_eV": null, "reflectance_percent": {"450 nm": 42, "550 nm": 53, "633 nm": 58, "650 nm": 59}, "permittivity_at_633_nm": {"ε1": -4.0, "ε2": 21}, "interband_ε2": {"0.5 eV": 44, "0.75 eV": 39, "1 eV": 37, "1.25 eV": 35, "1.5 eV": 29, "2 eV": 20, "3 eV": 11, "5 eV": 8.6}, "plasmonic_quality_−ε1/ε2_at_633_nm": 0.19, "colour_CIELAB": {"L*": 78, "a*": 1, "b*": 11, "C*": 11}, "sunlight_absorbed_by_an_opaque_piece_percent": 45, "daylight_through_a_10_nm_film_percent": 28, "width_of_hyperbolic_range_eV": 0.0, "absorption_of_a_small_sphere_in_water_um2_per_um3": {"400 to 700 nm": 18, "700 to 1350 nm": 4.5}, "mean_interband_ε2_from_800_to_2500_nm": 36}, "structure": {"cell": {"a": 7.868, "c": 5.299}, "sites": [["Ti", "3f", 0.2459, 0, 0], ["Ti", "3g", 0.7626, 0, 0.5], ["Ti", "4h", "1/3", "2/3", 0.2409], ["Al", "3f", 0.6103, 0, 0], ["Sb", "3g", 0.3993, 0, 0.5]], "relaxed_in": "r²SCAN", "starting_structure": "a calculated one, made by putting other elements into a structure from the Materials Project or the Crystallography Open Database and relaxing it with the learned potential PET-OMat"}, "ground_state": {"method": "r²SCAN", "program": "dft", "energy_above_hull_meV_per_atom": 51, "magnetic_order": "none"}, "notes_on_the_results": {"notes": ["The free electrons' plasma energy is 2.19 eV (1.8 across c and 2.8 along c). The plasmon is given for light polarised along c, where the crystal conducts best. That polarisation's ε₁ first rises through zero at 0.42 eV, but with an ε₂ of 64 that is too damped to count as a plasmon. The lowest zero that is sharp, or has little loss, is the plasmon at 17.31 eV.", "For light polarised along c, the ε₂ of the transitions between bands is already over 1 at 0.3 eV, the lowest energy that is looked at, so no onset is given. A clear window, in which it stays under 1 just above the plasmon, is looked for only where the plasmon lies under 5 eV.", "At 633 nm, depending on the polarisation, it reflects 57% across c and 61% along c, a contrast of 4 points.", "The absorption of a small sphere of it in water has no strong, clear peak between 0.5 and 5 eV, but rises to 45 μm² per μm³ by 5 eV. The sphere's plasmon needs ε₁ near −3.5 and a small ε₂.", "From 2.49 eV to 3.35 eV, ε₁ is negative for one polarisation and positive for another, and that is the widest of several such stretches. But to count as hyperbolic it has to be larger in size than ε₂ in both, and no such range is 0.05 eV wide. Within that stretch it comes nearest at 2.71 eV, where ε is 1.7 + 10i across c and −2.0 + 11i along c."]}, "run_times": {"this_property": ["r²SCAN single point with independent-particle optics (16 atoms, 288 k-points, 223 bands, k·p interpolation between the k-points): 3.0 min on 4 vCPUs (AMD EPYC)."]}}